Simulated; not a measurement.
{"formula": "Li2ZrF6", "space_group": "P-31m", "property": "the optical frequencies, with the atoms that move in each", "method": {"name": "lattice dynamics at Γ, starting from the crystal as relaxed in r²SCAN+D3", "program": "our DFT code", "run_in": "r²SCAN+D3", "as_run": ["Our DFT code calculated the vibrations at Γ by perturbation theory in r²SCAN+D3, for the relaxed crystal."], "in_general": "The harmonic frequencies at the zone centre of the primitive cell are calculated in the ground state's own method and magnetic order, for a metal or an insulator. They leave out the longitudinal shift, anharmonicity and the rest of the zone, so they can't show that a crystal is stable. Against 15 or more crystals' measurements, r²SCAN's and HSE06's highest frequency was typically 2 or 3% off, more if soft. Our DFT code gives the force constants, or VASP the forces on displaced atoms, from which our own scripts take them. The scripts impose the crystal's symmetry and the acoustic sum rule, and find the modes."}, "notes": ["Our DFT code calculated the vibrations at Γ by perturbation theory in r²SCAN+D3, for the relaxed crystal."], "structure": {"cell": {"a": 4.924, "c": 4.626}, "sites": [["Li", "2c", "1/3", "2/3", 0], ["Zr", "1b", 0, 0, 0.5], ["F", "6k", 0.3319, 0, 0.2428]], "relaxed_in": "r²SCAN+D3", "starting_structure": "a measured one from the Crystallography Open Database"}, "values": {"lowest_optical_vibration_at_Γ_in_cm⁻¹": 163, "highest_vibration_at_Γ_without_the_longitudinal_shift_in_cm⁻¹": 584}, "notes_on_the_results": {"notes": ["Optical vibrations at Γ in cm⁻¹, each with the element that has the largest share of its kinetic energy: 163 (70% F), 170 (×2, 100% F), 174 (×2, 76% F), 212 (86% F), 243 (×2, 90% F), 253 (×2, 100% F), 278 (100% F), 301 (100% F), 302 (86% Li), 335 (×2, 90% Li), 357 (75% Li), 404 (×2, 90% Li), 455 (×2, 73% F), 486 (×2, 90% F), 498 (53% F), 584 (100% F). In a polar crystal these are the transverse frequencies.", "Each element's frequency in cm⁻¹, if one of its atoms moved in every primitive cell, all in step, with the other atoms held, as a root mean square over sites and directions: Li 360, Zr 265 and F 322. The root mean square of all the frequencies at Γ, with the three acoustic ones as zero, is 325 cm⁻¹."]}, "run_times": {"this_calculation": ["Our DFT code, r²SCAN+D3 DFPT Γ-point phonons with their ground state (9 atoms, 5×5×5 k-mesh): 6 s on 16 vCPUs (AMD EPYC)."]}}